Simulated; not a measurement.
{"formula": "ZnF3", "space_group": "Pm-3m", "property": "orbital make-up of the electronic states", "method": {"name": "r²SCAN, with Löwdin's projections of the states", "program": "our DFT code", "known_error": "In our tests on 61 crystals, our DFT code and VASP agreed within 0.05 eV on a centre and 1 point on a share nine times in ten, but another choice of orbitals often changes a share by 10 to 60% of itself, and typically moves a centre by 0.1 eV, or by 0.3 for an early metal's d and 0.7 for a metal's p."}, "notes": ["Our DFT code projects the states on free atoms' orbitals, made orthogonal by Löwdin's method, and our own script averages over energy, so counts and shares are approximate.", "A shell's centre is the mean energy of the middle 80% of its filled states, over all its element's atoms, and its marks are the means around their 10% and 90% points. Its count includes its share of the bonds, so a formally empty shell has one too.", "What a shell has below the lowest energy that is counted, as in the 2s bands of N, O and F, is left out, so its count can be short.", "In our tests against measurement (in arXiv:1505.05245 and arXiv:2007.11150), r²SCAN put the d states of Zn and Cd 1.6 to 3.2 eV too high.", "Energies are from the Fermi level, and states are counted down to −12 eV, or −17 for Zn 3d. A shell may have gaps between its marks, so its centre is a mean and needn't be a level. Weight in a distant band can pull a mark far out, and the centre too.", "Densities of states are of both spins, and are converged to about 5%, except beside narrow peaks and in dips. Those at the Fermi level are averaged over about 0.1 eV, so beside a steep edge they take in its tail.", "The rest of the states lies in shells that aren't named, such as most elements' outer s, or in no orbital, as between the atoms. Most metals' empty p shells aren't projected on, so their neighbours' counts and shares take in part of that weight."], "caution": "The crystal's structure or ground state is in some doubt; see the notes after the results.", "structure": {"cell": {"a": 3.795}, "sites": [["Zn", "1a", 0, 0, 0], ["F", "3d", 0.5, 0, 0]], "relaxed_in": "r²SCAN", "starting_structure": "a calculated one from the Alexandria database"}, "values": {"filled_shells": {"Zn 3d": {"electrons_per_atom": 9.6, "centre_eV": -4.64, "lower_mark_eV": -6.0, "upper_mark_eV": -1.8}, "F 2p": {"electrons_per_atom": 5.6, "centre_eV": -1.72, "lower_mark_eV": -5.2, "upper_mark_eV": -0.5}}, "states_at_the_fermi_level_per_eV_per_atom": 0.37, "mean_states_per_eV_per_atom_in_ranges_from_the_fermi_level": {"−1.5 to 0 eV": 1.9, "−0.3 to 0 eV": 0.64, "0 to 0.3 eV": 0.35, "0 to 1.5 eV": 0.17}, "shares_at_the_fermi_level_percent": {"F 2p": 72, "Zn 3d": 26, "the rest": 2}, "states_at_the_fermi_level_per_eV_per_atom_of_its_element": {"Zn 3d": 0.39, "F 2p": 0.36}}, "ground_state": {"method": "r²SCAN", "program": "our DFT code", "energy_above_hull_meV_per_atom": 117, "magnetic_order": "none"}, "notes_on_the_results": {"notes": ["Within 1.5 eV of the Fermi level the density of states, per eV and atom and averaged over about 0.1 eV, is highest (3.81) at −0.80 eV. It stays above half of that from −0.93 to −0.53 eV. Within 1.5 eV of the Fermi level it is lowest (0.000) at the upper end of that range.", "The remaining notes are on the crystal's structure and ground state.", "By the formula's charges, its anions' p bands have holes, which r²SCAN tends to spread too far. A real crystal would probably trap those, on single anions or between two, and so have a gap."]}, "run_times": {"this_property": ["Our DFT code, r²SCAN single point with density of states (4 atoms, 9×9×9 k-mesh, 17×17×17 k-mesh for the density of states): 7 s on 4 vCPUs (Intel Xeon)."]}}